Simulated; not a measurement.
{"material": "amorphous Al₅₁Mg₂₉Y₂₀ oxynitride with 23% N", "nominal_atomic_percent": {"Al": 23.02, "Mg": 13.09, "N": 12.62, "O": 42.24, "Y": 9.03}, "how_its_cells_were_made": "The learned potential PET-MAD-S 1.6 cooled 6 melts of about 103 atoms (starting temperature 3600 to 4000 K) at 80 to 250 K/ps, with its pressure corrected to DFT's, to 45% of their starting temperature, and then to 300 K in a few ps. VASP, in r²SCAN+rVV10 without spin, then relaxed each glass's atoms and volume at 0 K. Springs kept the hot anions from pairing. So fast a quench leaves more disorder than a real glass has, and the composition may really crystallise or unmix.", "cell": "Number 6 of 6. One cell's values scatter about the glass's.", "atoms_in_the_cell": {"Al": 23, "Mg": 13, "N": 13, "O": 43, "Y": 10}, "structure": {"method": "A learned potential's quench, last relaxed in r²SCAN+rVV10 by our DFT code.", "cubic_cell_side_angstrom": 10.825, "positions_angstrom": {"Al": [[9.37, 1.07, 6.75], [10.6, 1.64, 9.61], [2.79, 0.34, 3.57], [1.93, 3.49, 3.18], [6.5, 6.86, 3.96], [8.42, 6.44, 6.11], [9.71, 7.4, 8.89], [10.68, 4.51, 9.25], [1.34, 2.19, 7.8], [1.31, 8.09, 3.0], [4.28, 1.33, 6.0], [10.41, 3.4, 1.23], [5.06, 6.81, 10.55], [5.06, 4.04, 0.9], [1.83, 5.5, 4.86], [5.01, 3.87, 3.91], [10.27, 5.54, 3.3], [2.25, 3.65, 10.56], [6.62, 10.43, 6.75], [9.29, 8.07, 2.86], [8.3, 10.71, 4.0], [9.25, 0.38, 1.22], [0.13, 9.95, 4.96]], "Mg": [[4.43, 8.81, 8.8], [2.49, 6.35, 8.16], [7.47, 5.13, 1.99], [7.01, 2.3, 10.15], [7.02, 3.32, 6.63], [5.45, 9.54, 4.09], [4.99, 4.4, 8.81], [6.83, 8.51, 1.43], [3.53, 3.87, 6.19], [7.58, 5.05, 8.93], [10.53, 4.43, 6.14], [3.92, 6.46, 2.96], [0.18, 7.48, 6.0]], "N": [[10.76, 0.95, 7.93], [5.7, 8.54, 10.6], [10.77, 7.06, 2.26], [4.03, 3.54, 10.33], [1.65, 2.01, 9.76], [9.77, 0.48, 4.99], [2.93, 2.15, 6.97], [4.82, 7.6, 4.41], [7.72, 7.16, 2.59], [3.28, 4.6, 4.11], [3.96, 10.77, 4.85], [0.56, 4.28, 4.17], [1.42, 3.57, 1.39]], "O": [[1.81, 1.76, 3.47], [0.25, 3.65, 7.8], [5.36, 0.76, 7.24], [1.48, 9.82, 3.64], [7.42, 5.28, 6.95], [6.99, 10.22, 5.04], [1.41, 5.1, 9.83], [6.32, 5.05, 3.75], [5.75, 9.88, 2.24], [9.47, 7.31, 7.17], [1.3, 5.79, 6.53], [0.65, 7.68, 9.02], [9.94, 3.2, 10.31], [1.74, 7.22, 4.47], [9.51, 5.77, 4.94], [8.91, 9.86, 2.4], [3.4, 0.37, 1.9], [5.54, 0.88, 10.43], [2.75, 7.72, 2.01], [8.01, 0.27, 7.59], [7.76, 1.37, 3.18], [3.58, 7.87, 7.35], [6.64, 3.3, 8.56], [1.53, 9.41, 0.37], [10.05, 8.53, 4.44], [4.08, 5.23, 7.35], [6.81, 3.77, 0.65], [8.89, 8.6, 9.8], [10.45, 0.27, 10.71], [9.41, 5.69, 9.36], [5.22, 2.89, 5.41], [3.23, 10.22, 9.32], [6.13, 9.01, 7.7], [7.86, 0.76, 0.3], [7.21, 7.41, 5.45], [4.97, 5.82, 1.25], [5.94, 6.04, 9.24], [10.19, 1.74, 1.93], [4.87, 3.03, 2.38], [8.9, 2.78, 6.13], [9.34, 4.36, 2.28], [1.0, 9.3, 6.37], [3.39, 7.2, 10.02]], "Y": [[3.99, 1.44, 9.07], [9.51, 2.51, 3.99], [3.78, 9.4, 0.73], [1.39, 7.14, 0.24], [5.95, 1.12, 1.78], [1.05, 9.86, 9.01], [3.05, 8.75, 5.53], [7.26, 9.9, 9.54], [1.45, 1.01, 1.12], [5.56, 6.88, 6.86]]}}, "density": {"method": "The volume that VASP's r²SCAN+rVV10 gave after the learned potential's quench.", "known_error": "It was 4% from the measured density (root mean square) in 45 oxide glasses and dense films.", "g_per_cm3": 3.53}, "thermal_conductivity": {"method": "Calculated by the harmonic theory of Allen and Feldman, in r²SCAN+rVV10 without spin, by our plane-wave PAW DFT code. That relaxed the cell's atoms again at its volume, to 0.003 eV/Å, and found its force constants by perturbation theory, at 500 eV and Γ. They were interpolated to 4×4×4 wavevectors, with the long-ranged forces of the Born charges. A mode's diffusivity sums its couplings to the others by the heat flux, and we gave that sum's delta function a Gaussian's standard deviation of 1.3 meV, which is four spacings of the lower half of the modes. The modes have Bose–Einstein statistics, and the structure is frozen at every temperature. Anharmonicity, the long free paths of sound waves, any electrons' heat and a film's interfaces are left out.", "known_error": "It usually reads low, and it failed its check on films. For about 55 bulk oxide glasses at room temperature, it gave a median 0.8 of the measured value, and 0.65 to 1.1 for eight in ten. About a quarter of those were measured as diffusivities, which we multiplied by our own heat capacities. For 19 oxide and nitride films the median was 0.8 too, but that range was 0.5 to 1.6, and it predicted the changes between one laboratory's films no better than assuming none. In–Zn and In–Ga–Zn oxides read 0.45 to 0.75, and no oxide of Hf or Zr could be checked. Other temperatures are nearly unchecked, and the cold values can be much lower still, as Si₃N₄'s was at 100 K.", "at_300_k_w_per_m_k": 1.07, "along_x_y_and_z_at_300_k_w_per_m_k": [1.14, 1.03, 1.03], "by_temperature_w_per_m_k": {"100 K": 0.466, "150 K": 0.697, "200 K": 0.863, "250 K": 0.982, "300 K": 1.07, "400 K": 1.17, "500 K": 1.23, "600 K": 1.27}}, "dielectric_response": {"method": "Perturbation theory in r²SCAN+rVV10 by our DFT code, on a shifted 2×2×2 mesh, with the ions' part from the harmonic modes at Γ. One soft mode can dominate that part in a cell.", "known_error": "These weren't themselves checked against measurements. In 356 oxide cells both constants were a median 2% above those of a method in VASP, whose static constant erred by about 25% against measured oxides. That one was 1.6 to 1.8 times too high for five of nine films with much La or Zr, and only 0.4 to 0.6 of the four highest measured constants, those of Nb₂O₅, SrTa₂O₆, LaLuO₃ and a bismuth borate.", "electronic_dielectric_constant": 3.45, "static_dielectric_constant": 11.7, "mean_born_charges_e": {"Al": 2.52, "Mg": 1.96, "N": -2.32, "O": -2.06, "Y": 3.52}}, "notes_on_the_results": {"remarks": ["1 of the 6 melts showed Bragg peaks at first, and ended amorphous only when cooled again, faster."]}, "run_times": ["r²SCAN+rVV10 relaxation, perturbation theory with a field and Allen–Feldman sums in our DFT code (102 atoms): 456 s on 16 vCPUs (AMD EPYC)."]}